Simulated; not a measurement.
{"formula": "AcSF", "space_group": "P4/nmm", "property": "point defect", "of": {"defect": "Mg on Ac's site"}, "method": {"name": "HSE06 supercell at one k-point, with the atoms held where r²SCAN left them after a search in PBEsol, and corrected for its size", "program": "VASP 6.6.1, with our DFT code for the band gap and the permittivities, and pydefect 0.10.1 for the correction", "known_error": "Only two deep acceptors' levels were checked, which were 0.06 and 0.13 eV deeper than measured; it binds localised holes less deeply than our study in r²SCAN, by up to 2 eV in the widest gaps."}, "notes": ["Charges from +1 to −1 were calculated, in a supercell of 48 atoms whose images lie 11.0 Å apart. There, at one mean-value k-point, away from Γ, VASP relaxed nine defect structures with PBEsol, and then, with r²SCAN, the best at each charge that the defect held. A relaxation stops, often at its first step in the second functional, once it is predicted to gain under 4 meV more in the first or 8 meV in the second, and that gain is counted. One that runs out of steps may have up to 50 meV left. The size correction (after Kumagai and Oba) uses a static permittivity of 15.4 to 15.9 by axis.", "Only the nearest neighbours are listed, so longer bonds may be left out.", "The remaining notes are on the crystal's structure and ground state.", "The gap in r²SCAN is typically 20 to 30% too narrow, by our tests."], "caution": "Some of these results are doubtful; see the notes after them.", "values": {"host_band_gap_eV": 2.92, "stable_charges": [0, -1], "further_charges_may_be_stable": true, "transition_levels": [{"charges": "0/-1", "above_valence_band_eV": null, "below_conduction_band_eV": null}]}, "structure": {"origin_choice": 2, "cell": {"a": 4.218, "c": 7.1}, "sites": [["Ac", "2c", 0.25, 0.25, 0.2299], ["S", "2c", 0.25, 0.25, 0.6566], ["F", "2a", 0.75, 0.25, 0]], "relaxed_in": "r²SCAN", "starting_structure": "a guess, made by putting other elements into another crystal's structure, and relaxing or resizing it with learned potentials"}, "ground_state": {"method": "r²SCAN", "program": "our DFT code", "energy_above_hull_meV_per_atom": 0, "magnetic_order": "none"}, "notes_on_the_results": {"notes": ["VASP then ran HSE06 on two of the defect's structures and on the perfect cell, with the atoms held. Those are the states that were stable in r²SCAN or might become so, and the hybrid hasn't tested any other charge. The valence-band top is the perfect cell's highest level, moved by r²SCAN's step from its k-point to the true top, and the gap of 2.9 eV is HSE06's by our DFT code. These values leave out spin–orbit coupling, which narrows the ground state's gap by 0.07 eV.", "As the Fermi level rises through the gap, the defect's charge goes from 0 to −1. (0/−1) isn't settled: at a charge of 0, the study in r²SCAN, with self-interaction taken out, traps its hole, and the hybrid binds it less than that study does, and by under 0.6 eV if at all, on a structure from that study. It isn't known whether the defect can turn positive.", "Counting from the valence-band top, the study from r²SCAN's energies, in the same gap, has (0/−1) at 0.76 eV. That study's energy at a charge of 0 isn't plain r²SCAN's, whose self-interaction tends to spread a carrier. The trapped hole's energy is taken from its orbital, as calculated in the same structure without that carrier.", "At a charge of −1, it has 5 S at 2.37 to 3.27 Å, where Ac had 4 F at 2.67 Å and 5 S at 3.03 to 3.09 Å (of which 4 F are now 3.15 to 3.77 Å away), and lies 0.9 Å off the site.", "With self-interaction taken out, the study in r²SCAN traps a hole 0.76 eV from the valence-band top, at a charge of 0. Methods can differ by half an eV or more on such a carrier, even on one structure.", "These further numbers aren't settled. A state at a charge of 0 isn't counted, since a carrier is bound less than in r²SCAN with its self-interaction taken out. If it is counted, then by HSE06's own states, at 0 and −1, (0/−1) lies 0.45 eV above the valence-band top.", "No starting structure put a second hole into the first one's distortion, so a state with two may lie lower than any here, which would deepen its level or add one.", "HSE06 often makes so wide a gap too narrow, by a few tenths of an eV or, in the widest, by over 2 eV, so levels may lie further from one edge or both than is given, and one just inside the true gap may be missed."]}, "run_times": {"this_property": ["Our DFT code, r²SCAN single point (6 atoms, 64 k-points): 4 s on 4 vCPUs (Intel Xeon).", "Our DFT code, HSE06 single point with band energies (6 atoms, 64 k-points, bands at 1 k-point): 24 s on 16 vCPUs (AMD EPYC).", "Our DFT code, r²SCAN single point with band energies (6 atoms, 144 k-points, bands at 4 k-points): 7 s on 4 vCPUs (Intel Xeon).", "Our DFT code, r²SCAN DFPT Γ-point phonons, permittivity and Born charges with their ground state (6 atoms, 128 k-points, 128-point k-mesh for the field's response in a reduced basis, 864-point k-mesh for the sum of the electric susceptibility): 65 s on 16 vCPUs (Intel Xeon).", "pydefect, finite-size charge corrections, 22 runs: 2 to 4 s each on 4 vCPUs, summing to 58 s.", "Its runs, timed or not, include those on the perfect crystal, and the semilocal search for the defect's structures."]}}